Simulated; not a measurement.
{"formula": "BaMgVF6", "space_group": "P-31c", "property": "band gap and magnetic moments under pressure", "method": {"name": "r²SCAN+U (U = 1 eV on V), from cells of slightly less and more volume with the shape and atoms relaxed, at 0 K", "program": "dft", "known_error": "In our tests of r²SCAN on nine mostly stiff crystals without moments, the gap's dE/d ln V was on average 1.0 eV from the measured one and its dE/dP 7 meV per GPa, though a soft crystal's error per GPa can be many times that, and those tests say nothing of a magnet's slopes."}, "notes": ["The remaining notes are on the crystal's structure and ground state.", "In our tests on five chlorides and bromides, the gap in r²SCAN with a U was up to 1.5 eV too narrow. We have tested no fluoride, whose gap may be several eV too narrow.", "r²SCAN+U can choose the wrong magnetic order, or give one to a crystal that really has none."], "caution": "The crystal's structure or ground state is in some doubt; see the notes after the results.", "values": {"gap_slope_with_pressure_meV_per_GPa": 30.1, "gap_slope_with_log_volume_eV": -1.98, "least_direct_gap_slope_with_log_volume_eV": -2.02, "log_moment_slope_with_log_volume": 0.01, "hydrostatic_bulk_modulus_GPa": 65.7}, "structure": {"cell": {"a": 5.41, "c": 11.091}, "sites": [["Ba", "2b", 0, 0, 0], ["Mg", "2c", "1/3", "2/3", 0.25], ["V", "2d", "2/3", "1/3", 0.25], ["F", "12i", 0.0132, 0.3782, 0.1498]], "relaxed_in": "r²SCAN+U (U = 1 eV on V)", "starting_structure": "a calculated one from the Alexandria database"}, "ground_state": {"method": "r²SCAN+U", "program": "dft", "energy_above_hull_meV_per_atom": 30, "band_gap_eV": 2.41, "magnetic_order": "ferromagnetic", "kind_of_order_is_decided_in_this_method": false}, "notes_on_the_results": {"notes": ["With 2% less and more volume (steps of 0.02 in ln V), and the shape and atoms relaxed, in the same magnetic order, the pressure changes by +1.37 and −1.26 GPa, which is a bulk modulus of 65.7 GPa. Each 1% of volume changes a by 0.27% and c by 0.47%.", "The r²SCAN+U gap changes by +39 meV when squeezed and by −40 meV when stretched, so dE/d ln V is −1.98 eV and dE/dP is 30.1 meV per GPa.", "The least direct gap changes by +40 meV when squeezed and by −41 meV when stretched, so its dE/d ln V is −2.02 eV and its dE/dP is 30.8 meV per GPa.", "The integral of the spin density's size, which is 0.34 μB per atom, changes by −0.02% when squeezed and by +0.02% when stretched, so d ln m/d ln V is 0.01. The net moment doesn't change.", "The remaining notes are on the crystal's structure and ground state.", "The magnetic order is undecided, since the lowest states are too close to rank with confidence.", "The gap depends on the order: in r²SCAN+U and on the same k-points, another state, with opposed spins and no net moment, has a gap that is 0.10 eV wider."]}, "run_times": {"this_property": ["r²SCAN+U relaxation in a fixed cell, 5 runs (18 atoms, 196 k-points, spin-polarised): from 15 s (1 step) to 27 s (4 steps) on 16 vCPUs (AMD EPYC), summing to 1.9 min.", "r²SCAN+U single point with band energies, 3 runs (18 atoms, 196 k-points, bands at 32 k-points, spin-polarised): 20 to 24 s each on 16 vCPUs (AMD EPYC), summing to 66 s.", "Together these used 47 vCPU-minutes."]}}